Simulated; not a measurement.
{"formula": "La2PdCuGe2", "space_group": "P-6m2", "property": "optical response and colour of a metal", "method": {"name": "r²SCAN", "program": "dft", "known_error": "In our tests on 21 metals, its reflectance near 633 nm missed the measured one by 4 percentage points in the median, but by 19 to 28 in copper, TiN and AuAl₂, and in an earlier test by 38 in VN."}, "notes": ["The spectrum is that of independent particles, without local fields or spin–orbit coupling. The free electrons' damping isn't calculated, but taken as 0.1 eV. The transitions between bands are smeared by 0.1 eV, and their lifetimes, which would smooth peaks and dips, are left out.", "A reflectance is a flat surface's at normal incidence, and the colour is that of its mirror reflection in daylight. They and ε are means over polarisations. The film is free-standing and has that mean ε, and the sunlight is AM1.5G. The sphere is far smaller than the wavelength, and a value for a range is a mean over photon energy. The dip is the lowest clear local minimum from 390 to 750 nm, and its place is only rough.", "r²SCAN misplaces the f levels of La, so the transitions from or to them are unreliable.", "The lowest plasmon is taken as the first energy at which ε₁ rises through zero with an ε₂ under 2, or under 5 if that zero is sharp. The strongest peak of energy loss can lie far higher. Over 8 eV ε₁ often grazes zero, so the plasmon can be many eV wide, and another zero could have counted. Its energy hasn't been tested against measurement."], "values": {"unscreened_plasma_energy_of_free_electrons_eV": 2.96, "least_unscreened_plasma_energy_over_polarisations_eV": 0.87, "polarisation_of_plasmon_and_onset": "across c", "lowest_plasmon_eV": 12.79, "interband_onset_eV": null, "reflectance_percent": {"450 nm": 38, "550 nm": 33, "633 nm": 52, "650 nm": 55}, "permittivity_at_633_nm": {"ε1": -3.5, "ε2": 9.2}, "dip_in_reflectance": {"wavelength_nm": 530, "reflectance_percent": 31}, "interband_ε2": {"0.5 eV": 24, "0.75 eV": 43, "1 eV": 41, "1.25 eV": 30, "1.5 eV": 17, "2 eV": 8.6, "3 eV": 11, "5 eV": 7.9}, "plasmonic_quality_−ε1/ε2_at_633_nm": 0.38, "colour_CIELAB": {"L*": 67, "a*": 15, "b*": 0, "C*": 15}, "sunlight_absorbed_by_an_opaque_piece_percent": 47, "daylight_through_a_10_nm_film_percent": 48, "width_of_hyperbolic_range_eV": 0.04, "absorption_of_a_small_sphere_in_water_um2_per_um3": {"400 to 700 nm": 20, "700 to 1350 nm": 6.0}, "mean_interband_ε2_from_800_to_2500_nm": 34}, "structure": {"cell": {"a": 4.314, "c": 8.449}, "sites": [["La", "2g", 0, 0, 0.2486], ["Pd", "1c", "1/3", "2/3", 0], ["Cu", "1f", "2/3", "1/3", 0.5], ["Ge", "1d", "1/3", "2/3", 0.5], ["Ge", "1e", "2/3", "1/3", 0]], "relaxed_in": "r²SCAN", "starting_structure": "a calculated one from the Open Quantum Materials Database"}, "ground_state": {"method": "r²SCAN", "program": "dft", "energy_above_hull_meV_per_atom": 12, "magnetic_order": "none"}, "notes_on_the_results": {"notes": ["The free electrons' plasma energy is 2.96 eV (3.6 across c and 0.9 along c). The plasmon is given for light polarised across c, where the crystal conducts best. That polarisation's ε₁ first rises through zero at 0.50 eV, but with an ε₂ of 43 that is too damped to count as a plasmon. The lowest zero that is sharp, or has little loss, is the plasmon at 12.79 eV.", "Up to 8 eV, the mean ε₂ of the transitions between bands has local peaks of 47 at 0.8 eV and 11 at 3.6 eV. For light polarised across c, the ε₂ of the transitions between bands is already over 1 at 0.3 eV, the lowest energy that is looked at, so no onset is given. A clear window, in which it stays under 1 just above the plasmon, is looked for only where the plasmon lies under 5 eV.", "At 633 nm, depending on the polarisation, it reflects 53% across c and 48% along c, a contrast of 5 points.", "Between 0.5 and 5 eV, a small sphere of it in water absorbs with its most prominent peak at 2.12 eV, where its cross-section for each volume is 27 μm² per μm³ and ε is −1.3 + 7.1i for the polarisation that absorbs most. By 5 eV that cross-section has risen further, to 62. The sphere's plasmon needs ε₁ near −3.5 and a small ε₂.", "From 0.82 eV to 1.37 eV, ε₁ is negative for one polarisation and positive for another, and that is the widest of several such stretches. But to count as hyperbolic it has to be larger in size than ε₂ in both, and no such range is 0.05 eV wide. Within that stretch it comes nearest at 1.15 eV, where ε is −17 + 36i across c and 18 + 37i along c."]}, "run_times": {"this_property": ["r²SCAN single point with independent-particle optics (6 atoms, 500 k-points, 112 bands, k·p interpolation between the k-points): 72 s on 4 vCPUs (AMD EPYC)."]}}